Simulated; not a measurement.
{"formula": "La2Si2O7", "space_group": "C2/m", "property": "surface energy and band edges", "of": {"face": "(1 1 0)", "termination": "2 O, with La at 0.38 Å beneath it as cut"}, "method": {"name": "r²SCAN on a slab, with HSE06 for the band edges that are marked so", "program": "dft", "known_error": "In our tests on ten faces, ionisation energies were on average 0.4 eV off in HSE06 and 0.8 in r²SCAN, and up to 1.1 and 1.7 too low (MgO), and seven faces' affinities 0.3 and 0.4 eV off on average, and up to 0.9 and 1.2; the surface energy is untested."}, "notes": ["The band edges are the crystal's own, and leave out the face's states in the gap.", "The cut breaks 14.1 La–O (2.41 to 2.46 Å) bonds per nm², for the two new faces together.", "The slab is bare and stoichiometric. A learned potential (PET-OMat) chose its cut and starting positions, from which r²SCAN relaxed it, with its middle held. A reconstruction may have been missed.", "The remaining notes are on the crystal's structure and ground state.", "The gap in r²SCAN is typically 20 to 30% too narrow, by our tests."], "caution": "Some of these results are doubtful; see the notes after them.", "structure": {"cell": {"a": 7.269, "b": 9.497, "c": 4.771, "beta": 100.81}, "sites": [["La", "4g", 0, 0.3029, 0], ["Si", "4i", 0.2116, 0, 0.4194], ["O", "2c", 0, 0, 0.5], ["O", "4i", 0.3647, 0, 0.7146], ["O", "8j", 0.2344, 0.1415, 0.2347]], "relaxed_in": "r²SCAN", "starting_structure": "a calculated one from the Alexandria database", "slab": {"atoms": 33, "thickness_A": 17.1, "surface_cell": {"a": 4.77, "b": 5.98, "gamma": 83.5}}}, "values": {"surface_energy_J_per_m2": 0.94, "ionisation_energy_eV": 6.02, "electron_affinity_eV": 0.93, "ionisation_energy_hse06_eV": 6.76, "electron_affinity_hse06_eV": 0.54, "gap_at_face_eV": 4.44, "filled_surface_states_above_valence_top_eV": 0.35, "empty_surface_states_below_conduction_bottom_eV": 0.3, "tensile_surface_stress_averaged_over_directions_N_per_m": 2.0, "outer_atoms_move_out_from_slab_middle_A": {"O": {"least": -0.24, "greatest": 0.05}}}, "ground_state": {"method": "r²SCAN", "program": "dft", "energy_above_hull_meV_per_atom": 62, "magnetic_order": "none"}, "notes_on_the_results": {"notes": ["The lowest of the face's empty states lies only 1.23 eV under the vacuum level, and so may reach well outside the face.", "The remaining notes are on the crystal's structure and ground state.", "The crystal lies 62 meV per atom above another structure of this formula, in space group P4_1."]}, "run_times": {"this_property": ["The learned potential PET-OMat, first guess at the structure, which DFT may not use (11 atoms): 8 s on 4 vCPUs (AMD EPYC).", "The learned potential PET-OMat, screening and relaxations of candidate slabs, 3 runs (at most 128 atoms): from 64 s (1 face) to 11 min (13 faces) on 16 vCPUs (AMD EPYC), summing to 14 min.", "r²SCAN relaxation in a fixed cell, 6 runs (cell with vacuum): from 10 s (33 atoms, 12 k-points, 6 steps) to 51 s (88 atoms, 6 k-points, 10 steps) on 16 vCPUs, summing to 2.6 min.", "r²SCAN single point, 7 runs (cell with vacuum): from 7 s (55 atoms, 4 k-points) to 27 s (55 atoms, 15 k-points) on 16 vCPUs, summing to 1.9 min.", "r²SCAN single point, 5 runs: from 11 s (11 atoms, 66 k-points) to 22 s (33 atoms, 6 k-points, cell with vacuum) on 4 vCPUs (Intel Xeon), summing to 79 s.", "r²SCAN single point with band energies, 3 runs (cell with vacuum): from 44 s (33 atoms, 20 k-points, bands at 38 k-points) to 1.8 min (88 atoms, 6 k-points, bands at 17 k-points) on 16 vCPUs (Intel Xeon), summing to 3.2 min.", "r²SCAN single point with band energies, 2 runs (11 atoms, bands at 1 k-point): 9 s (36 k-points) and 10 s (54 k-points) on 4 vCPUs (Intel Xeon).", "HSE06 single point with band energies (11 atoms, 36 k-points, bands at 3 k-points): 14 s on 16 vCPUs (Intel Xeon).", "HSE06 single point, 3 runs (cell with vacuum): from 14 s (33 atoms, 6 k-points) to 1.7 min (55 atoms, 4 k-points) on 16 vCPUs, summing to 2.5 min.", "Together these used 6.7 vCPU-hours.", "These runs were for 3 cuts of its faces together."]}}